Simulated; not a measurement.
{"formula": "YMgPt4Al2", "space_group": "R-3m", "property": "relaxed structure and formation energy", "method": {"name": "r²SCAN", "program": "our DFT code", "known_error": "On alloys and other crystals with few anions or none in our tests, it missed measured formation enthalpies by 0.05 eV per atom and volumes by 1.5% on average. Its competing phases and elements may have used any of our builds. Put on one zero, their energies agreed within 0.13 meV per atom in nine of ten, but about one magnetic run in fifty ended in another state."}, "notes": ["A learned potential took the relaxation's first steps, and DFT finished it. No distortion of lower symmetry was looked for, except any that an order of spins or orbitals brings, so the crystal may be unstable against one.", "The values with spin–orbit coupling rest on a further run, with no atom moved. All the others leave it out. In our tests on six compounds, our DFT code and VASP differed by 0.01 eV per atom on average in the coupling's effect on the formation energy.", "The hull is built from a list of measured and predicted phases of these elements, in the same method. Most of those were relaxed by a learned potential and then loosely by DFT, which in a few left the potential's cell as it was.", "In our tests the cohesive energies of 22 transition metals missed by 0.4 eV per atom on average, and a compound carries its elements' errors in proportion.", "The states at the Fermi level are averaged over about 0.1 eV.", "A label such as Pt1 counts that element's sites, in the structure's order.", "The formation energy is relative to hcp Y (ferromagnetic in r²SCAN, unlike the real metal; the moments lower that metal by about 40 meV per Y atom), hcp Mg, fcc Pt and fcc Al.", "Our list of phases has no other structure of this formula, so none was compared."], "values": {"formation_energy_eV_per_atom": -1.087, "energy_above_hull_meV_per_atom": 84, "cohesive_energy_eV_per_atom": 5.55, "band_gap_eV": 0.0, "states_at_fermi_level_per_eV_per_atom": 0.43, "unenhanced_sommerfeld_coefficient_mJ_per_K2_per_mol_of_atoms": 1.01, "density_g_per_cm3": 11.6, "volume_Å3_per_atom": 16.95, "magnetic_order": "none", "formation_energy_with_spin_orbit_eV_per_atom": -1.052, "band_gap_with_spin_orbit_eV": 0.0, "states_at_fermi_level_with_spin_orbit_per_eV_per_atom": 0.47, "dimensions_of_bonding": 3, "is_polar": false, "nearest_neighbours_Å": {"Mg–Pt": 2.54, "Pt–Al": 2.56, "Y–Pt": 3.01}, "neighbours": {"Y": "8 Pt (6 at 3.01 and 2 at 3.35 Å) and 6 Al at 3.44 Å", "Mg": "8 Pt (2 at 2.54 and 6 at 2.64 Å) [cube]", "Pt1": "3 Mg at 2.64 Å, 4 Al (3 at 2.66 and 1 at 2.78 Å), 6 Pt (3 at 2.97 and 3 at 3.07 Å) and 1 Y at 3.35 Å", "Pt2": "1 Mg at 2.54 Å, 3 Al at 2.56 Å, 3 Pt at 2.97 Å and 3 Y at 3.01 Å", "Al": "7 Pt (3 at 2.56, 3 at 2.66 and 1 at 2.78 Å), 3 Mg at 3.10 Å and 3 Y at 3.44 Å"}, "lowest_mixture_of_other_formulas": [{"formula": "YPt3Al2", "space_group": "P6_3/mmc", "share_of_atoms": 0.75, "formation_energy_eV_per_atom": -1.257, "structure_is_from": "OQMD"}, {"formula": "MgPt", "space_group": "P4/mmm", "share_of_atoms": 0.25, "formation_energy_eV_per_atom": -0.912, "structure_is_by_analogy": true}], "energy_above_that_mixture_meV_per_atom": 84}, "structure": {"cell": {"a": 4.289, "c": 25.534}, "sites": [["Y", "3a", 0, 0, 0], ["Mg", "3b", 0, 0, 0.5], ["Pt", "6c", 0, 0, 0.1311], ["Pt", "6c", 0, 0, 0.4004], ["Al", "6c", 0, 0, 0.24]], "relaxed_in": "r²SCAN", "before_relaxation": {"source": "a calculated one from the Alexandria database", "space_group": "R-3m", "cell": {"a": 4.326, "c": 25.551}, "sites": [["Y", "3a", 0, 0, 0], ["Mg", "3b", 0, 0, 0.5], ["Pt", "6c", 0, 0, 0.1306], ["Pt", "6c", 0, 0, 0.3994], ["Al", "6c", 0, 0, 0.2409]]}}, "notes_on_the_results": {"notes": ["No lower state came from starting with parallel spins."]}, "run_times": {"relaxation_and_ground_state": ["The learned potential PET-MAD, first guess at the structure, which DFT may not use (8 atoms): 10 s on 4 vCPUs (AMD EPYC).", "Our DFT code, r²SCAN single point, 5 runs (8 atoms): from 9 s (256 k-points, light settings) to 18 s (256 k-points, spin-polarised, light settings) on 4 vCPUs (Intel Xeon), summing to 61 s.", "Our DFT code, r²SCAN relaxation (8 atoms, 338 k-points, 5 steps): 6 s on 16 vCPUs (AMD EPYC).", "Our DFT code, r²SCAN single point with band energies (8 atoms, 392 k-points, bands at 180 k-points): 8 s on 16 vCPUs (AMD EPYC).", "Our DFT code, r²SCAN single point with density of states (8 atoms, 196 k-points, 1,568-point k-mesh for the density of states): 9 s on 4 vCPUs (Intel Xeon).", "Our DFT code, r²SCAN+SOC single point with density of states (8 atoms, 196 k-points, 1,568-point k-mesh for the density of states): 12 s on 16 vCPUs (AMD EPYC).", "Together these used 12 vCPU-minutes."]}}